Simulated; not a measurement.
{"formula": "Mg5GeBr12", "space_group": "C2/m", "property": "effective masses", "method": {"name": "r²SCAN+rVV10 without spin–orbit coupling or phonons, as the bare bands' conductivity masses, averaged over each edge's carriers at 300 K", "program": "The DFT code and BoltzTraP2 26.3.1", "known_error": "In our tests against HSE06 with spin–orbit coupling, r²SCAN's mean masses were 8% off for the electrons of 12 semiconductors and 13% off for the holes of nine, which were mostly too light."}, "notes": ["The layers lie in the ab plane.", "A carrier's mass is the harmonic mean over directions.", "The distance to the next band is the least at one k-point, among the states within 0.1 eV of the edge.", "The calculated cell is nearly 3 copies of a smaller one. That folds the bands, so the next band can be the same one, brought from another wavevector.", "The remaining notes are on the crystal's structure and ground state.", "The gap of a halide in r²SCAN+rVV10 is typically 25 to 35% too narrow, by our tests."], "structure": {"cell": {"a": 6.69, "b": 11.588, "c": 12.74, "beta": 100.08}, "sites": [["Mg", "2a", 0, 0, 0], ["Mg", "4g", 0, 0.3335, 0], ["Mg", "4h", 0, 0.1667, 0.5], ["Ge", "2d", 0, 0.5, 0.5], ["Br", "4i", 0.193, 0, 0.6227], ["Br", "4i", 0.3731, 0, 0.119], ["Br", "8j", 0.1273, 0.1666, 0.8817], ["Br", "8j", 0.2148, 0.3261, 0.6227]], "relaxed_in": "r²SCAN+rVV10", "starting_structure": "a calculated one from the Alexandria database"}, "values": {"electron_mass_mₑ": 0.78, "electron_masses_by_direction_mₑ": {"along b": 0.53, "along a": 0.53, "normal to the ab plane": 10}, "electron_mass_within_layers_mₑ": 0.53, "electron_density_of_states_mass_mₑ": 1.0, "effective_density_of_conduction_states_at_300_K_per_cm3": 2.6e+19, "distance_to_the_next_conduction_band_eV": 0.45, "hole_mass_mₑ": 2.9, "hole_masses_by_direction_mₑ": {"at 5° from a": 2.0, "along b": 2.1, "at 5° from the normal to the ab plane": 12}, "hole_mass_within_layers_mₑ": 2.1, "hole_density_of_states_mass_mₑ": 6.3, "effective_density_of_valence_states_at_300_K_per_cm3": 4e+20, "distance_to_the_next_valence_band_eV": 0.87}, "ground_state": {"method": "r²SCAN+rVV10", "program": "dft", "energy_above_hull_meV_per_atom": 6, "magnetic_order": "none"}, "run_times": {"this_property": ["r²SCAN+rVV10 single point with band energies, 5 runs (18 atoms, 24 k-points): from 6 s (bands at 39 k-points) to 38 s (bands at 320 k-points) on 16 vCPUs, summing to 1.8 min.", "r²SCAN+rVV10 single point with band energies (18 atoms, 24 k-points, bands at 1 k-point): 15 s on 4 vCPUs (Intel Xeon).", "BoltzTraP2, band interpolation and Boltzmann transport (18 atoms, 4 bands, 533 irreducible k-points): 4 s on 4 vCPUs (Intel Xeon).", "Together these used 30 vCPU-minutes."]}}